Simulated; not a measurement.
{"material": "amorphous SiO₂/largely crystalline HfO₂ with an oxide layer of 50% Gd and 50% Ge", "family": "dipole layers between amorphous silica and largely crystalline hafnia", "design": {"dopant": "Ge", "codopant": "Gd", "share": 50}, "added_cations_1e14_per_cm2": {"Gd": 3.63, "Ge": 3.63}, "method": "Learned potentials made this structure. NEP89 quenched the two films, and PET-MAD relaxed them, and then, with every mass set to 25 u, melted the middle of the stack at 5000 K, held it at 3200 K for 4.5 ps, cooled it to 1400 K in 9 ps and then to 100 K, and relaxed it. r²SCAN in VASP at 420 eV (PAW, Γ point, dipole correction) then relaxed it for up to 12 steps, towards 0.12 eV/Å. Atoms tagged 0 stayed where the potentials put them, and those tagged 2 moved as one body. A threshold shift is the vacuum step of a blank, which is the same stack with a layer of HfO₂, less this stack's. The learned potential is poor for open 4f shells, so it melted Y in place of Gd, and only the DFT relaxation tells the two apart. There Gd is trivalent, with its 4f electrons held in the core, so their levels are left out of the gap. Our DFT code has no PAW file of Eu, Gd or Yb with 4f in the core, so VASP calculated these cells. The undoped ones are our DFT code's.", "check_against_measurements": "This method missed its check: for six elements, differences between mean shifts were 0.32 V off, where 0.25 was allowed and predicting no change gives 0.44. That supports a large change's direction, and not its size. The other quantities are unchecked. Measured with Gd alone, in other stacks: about −0.35 V from a cap of unknown dose, though +0.11 V without the gate's silicon overlayer (Caraveo-Frescas et al., Applied Physics Letters, 2012). No measured shift was compared for Ge.", "limits": "There is no silicon channel, gate metal or fixed charge, and the layer was put at the interface by hand. The potentials have no explicit long-range electrostatics. PET-MAD's energies favour large dipoles more than r²SCAN's do, so it probably exaggerates differences between layers. The slab's free faces can set its gap. The melt's height is fixed by an assumed volume for each oxide, which the added thickness mostly repeats.", "note": "This is one small glass. Its step scatters from glass to glass by 0.6 to 1.2 V, depending on the layer, so only the mean of many is a prediction. A state's shares are of its weight inside VASP's PAW spheres, and another division would give other shares.", "zero_of_the_shifts": "The blank only adds HfO₂ to HfO₂, which should shift nothing, yet its vacuum step lies 0.26 ± 0.05 V from that of the stack with no layer, for an unknown cause. So the zero of these shifts is unsure by about that much, and those from the blank were mostly more negative than the measured ones.", "threshold_shift_of_all_cells_V": {"mean": -0.28, "standard_error": 0.069, "cells": 125, "mean_from_the_stack_with_no_layer": -0.024}, "r2SCAN": {"vacuum_step_hafnia_less_silica_eV": 0.698, "slab_gap_eV": 2.942, "highest_filled_state_shares": {"Si": 0.0, "O": 0.91, "Hf": 0.09, "Gd": 0.0, "Ge": 0.0}, "lowest_empty_state_shares": {"Si": 0.13, "O": 0.56, "Hf": 0.01, "Gd": 0.08, "Ge": 0.21}, "threshold_shift_V": -1.549, "largest_force_left_eV_per_angstrom": 0.2, "dopants": {"Gd": {"effective_coordination_number": 4.56, "oxygen_bond_angstrom": 2.243, "share_of_its_oxygens_on_Si": 0.12, "share_of_its_oxygens_on_Hf": 0.65}, "Ge": {"effective_coordination_number": 3.98, "oxygen_bond_angstrom": 1.767, "share_of_its_oxygens_on_Si": 0.2, "share_of_its_oxygens_on_Hf": 0.4}}, "Si_O_Si_bridges": 46, "oxygens_on_one_Si": 4, "O_O_bonds": 0}, "structure_from_the_learned_potentials": {"cell_angstrom": [10.5, 10.5, 29.0], "elements": "Si O Si O O O O O O Si O O O O Si Si O Si O Si O O O O Si O Si Si O O Si O O Si Si Si O O O Si O Si O O O Si Si Si Si O O O O O O O O O O O Si Si O O Si O O Si O O O O O O O Hf Hf O O Hf O O O Hf O O Hf O Hf O O Hf O Hf O O Hf Hf O O Hf O O Hf O O O O Hf Hf Hf O O O O O Hf O Hf O O O O O O O O Hf Hf O O O Hf Hf Hf O O O O O O Hf Hf O Gd O Ge O O O Gd O O O O O O Ge Ge Gd Gd O Ge O O O", "tags": "0001010000110101000111100111100111110110010100100001100100011101111000111121211111212121212121111122121121212222111221222221121112212212122212221111111111111111111111", "positions_angstrom": [[9.522, 5.212, 6.329], [1.116, 10.161, 7.539], [8.882, 2.516, 6.322], [2.017, 9.747, 11.658], [2.77, 6.05, 5.496], [8.278, 3.156, 12.275], [8.828, 3.955, 5.545], [6.67, 3.954, 8.895], [2.35, 8.626, 5.614], [1.227, 9.735, 5.95], [0.021, 7.312, 17.991], [9.69, 5.486, 12.354], [7.623, 1.512, 6.055], [4.585, 8.288, 10.002], [9.323, 7.994, 6.268], [3.378, 4.436, 9.061], [2.025, 3.406, 5.234], [4.542, 7.228, 8.779], [2.175, 1.933, 7.284], [2.995, 0.326, 10.96], [8.437, 1.177, 10.532], [0.766, 1.815, 9.463], [2.421, 1.799, 11.502], [5.944, 7.46, 7.961], [6.15, 8.318, 6.581], [4.548, 0.069, 11.248], [9.362, 7.038, 12.011], [10.159, 8.037, 9.39], [2.85, 0.32, 9.353], [8.635, 5.38, 7.696], [1.447, 2.0, 5.827], [6.896, 9.603, 10.225], [6.148, 2.337, 10.832], [6.712, 8.02, 13.54], [9.428, 4.077, 11.617], [1.424, 2.776, 10.599], [1.71, 0.561, 5.106], [4.233, 3.099, 9.325], [5.764, 8.618, 12.368], [3.375, 7.465, 6.064], [9.518, 6.581, 5.486], [7.469, 1.896, 11.632], [7.717, 8.217, 6.161], [4.231, 5.764, 9.434], [3.365, 7.484, 7.69], [2.111, 4.739, 6.21], [1.645, 8.149, 11.65], [8.258, 4.146, 8.672], [6.875, 0.624, 7.221], [3.033, 4.495, 7.506], [9.944, 7.774, 7.774], [6.985, 0.905, 12.794], [0.332, 3.197, 11.746], [5.924, 9.937, 6.673], [8.842, 2.826, 7.92], [9.652, 9.526, 9.808], [4.935, 7.755, 5.609], [0.576, 4.932, 6.708], [10.242, 9.147, 5.58], [1.149, 7.829, 10.087], [8.251, 10.312, 9.673], [5.77, 2.685, 9.308], [5.98, 1.523, 8.213], [9.238, 7.107, 10.388], [5.481, 9.262, 10.946], [9.063, 4.286, 10.066], [8.058, 7.495, 12.768], [1.67, 0.915, 8.437], [10.326, 1.927, 5.95], [8.086, 10.448, 8.066], [2.068, 4.136, 10.006], [2.633, 7.266, 12.489], [4.88, 6.025, 20.302], [1.422, 8.82, 20.347], [1.416, 4.569, 23.889], [9.976, 1.224, 19.363], [8.422, 6.014, 22.359], [6.572, 4.644, 18.824], [7.039, 6.783, 17.518], [10.23, 8.125, 19.777], [4.813, 5.173, 15.803], [1.314, 0.986, 20.212], [6.665, 2.178, 21.883], [10.281, 4.528, 19.67], [1.41, 2.126, 23.826], [1.465, 10.272, 14.557], [3.165, 3.422, 23.465], [10.056, 1.961, 17.532], [6.666, 3.428, 23.47], [2.854, 4.794, 17.782], [4.92, 9.82, 23.886], [3.089, 1.731, 19.514], [10.163, 7.421, 21.868], [3.31, 8.567, 19.851], [9.877, 8.284, 15.373], [3.227, 10.192, 18.691], [3.494, 3.617, 16.212], [6.668, 10.113, 19.42], [6.67, 10.148, 22.072], [8.422, 9.826, 23.883], [6.454, 2.909, 19.848], [3.17, 4.892, 22.074], [1.233, 5.972, 20.278], [6.738, 6.763, 19.555], [10.166, 10.148, 22.062], [4.424, 3.373, 19.754], [3.164, 2.171, 21.878], [1.613, 3.519, 19.806], [4.92, 0.763, 22.363], [10.169, 8.675, 23.452], [1.417, 0.76, 22.351], [10.158, 2.175, 21.872], [6.656, 1.633, 18.39], [9.936, 9.854, 18.63], [6.966, 9.969, 17.454], [8.418, 2.133, 23.835], [4.92, 6.011, 22.362], [8.648, 6.013, 20.204], [3.171, 8.674, 23.456], [6.68, 7.426, 21.877], [3.173, 7.42, 21.873], [3.171, 10.144, 22.065], [4.914, 4.572, 23.894], [4.89, 0.294, 16.001], [5.425, 8.531, 19.676], [1.419, 7.378, 23.821], [5.07, 0.896, 20.258], [3.109, 5.054, 19.697], [1.734, 6.45, 17.092], [8.429, 7.382, 23.834], [6.668, 4.899, 22.08], [7.62, 1.337, 15.569], [8.417, 0.767, 22.357], [1.418, 6.006, 22.355], [6.527, 4.85, 16.818], [4.912, 2.129, 23.839], [8.228, 0.654, 20.293], [4.924, 7.379, 23.832], [8.419, 4.577, 23.89], [10.168, 4.893, 22.069], [8.021, 8.437, 19.475], [6.674, 8.676, 23.462], [10.165, 3.422, 23.461], [1.42, 9.82, 23.876], [8.53, 8.477, 17.146], [5.52, 2.932, 16.536], [9.82, 3.438, 16.603], [2.661, 7.953, 16.08], [2.227, 5.322, 15.432], [0.006, 3.112, 15.057], [2.933, 10.446, 16.51], [2.954, 7.056, 18.678], [8.837, 3.158, 19.713], [2.945, 2.038, 17.547], [0.046, 4.711, 17.654], [9.521, 0.189, 13.685], [7.261, 9.201, 14.551], [7.81, 0.319, 14.208], [6.204, 1.203, 16.68], [3.669, 6.723, 14.544], [1.148, 1.941, 13.834], [8.228, 4.103, 16.291], [0.048, 9.328, 14.252], [2.897, 2.372, 14.797], [0.11, 8.119, 12.522], [5.88, 6.973, 14.341]]}, "structure_after_r2SCAN": {"cell_angstrom": [10.5, 10.5, 29.0], "elements": "Si O Si O O O O O O Si O O O O Si Si O Si O Si O O O O Si O Si Si O O Si O O Si Si Si O O O Si O Si O O O Si Si Si Si O O O O O O O O O O O Si Si O O Si O O Si O O O O O O O Hf Hf O O Hf O O O Hf O O Hf O Hf O O Hf O Hf O O Hf Hf O O Hf O O Hf O O O O Hf Hf Hf O O O O O Hf O Hf O O O O O O O O Hf Hf O O O Hf Hf Hf O O O O O O Hf Hf O Gd O Ge O O O Gd O O O O O O Ge Ge Gd Gd O Ge O O O", "tags": "0001010000110101000111100111100111110110010100100001100100011101111000111121211111212121212121111122121121212222111221222221121112212212122212221111111111111111111111", "positions_angstrom": [[9.522, 5.212, 6.329], [1.116, 10.161, 7.539], [8.882, 2.516, 6.322], [2.003, 9.656, 11.605], [2.77, 6.05, 5.496], [8.241, 3.055, 12.3], [8.828, 3.955, 5.545], [6.67, 3.954, 8.895], [2.35, 8.626, 5.614], [1.227, 9.735, 5.95], [-0.228, 6.748, 17.751], [9.68, 5.374, 12.338], [7.623, 1.512, 6.055], [4.544, 8.297, 9.972], [9.323, 7.994, 6.268], [3.378, 4.426, 9.067], [2.025, 3.406, 5.234], [4.542, 7.228, 8.779], [2.175, 1.933, 7.284], [2.986, 0.26, 10.936], [8.418, 1.116, 10.549], [0.747, 1.8, 9.437], [2.405, 1.73, 11.448], [5.944, 7.46, 7.961], [6.15, 8.318, 6.581], [4.538, 0.037, 11.235], [9.297, 6.89, 11.928], [10.134, 7.979, 9.38], [2.851, 0.29, 9.324], [8.635, 5.38, 7.696], [1.447, 2.0, 5.827], [6.863, 9.554, 10.2], [6.146, 2.287, 10.831], [6.586, 7.734, 13.437], [9.393, 3.961, 11.633], [1.416, 2.74, 10.592], [1.71, 0.561, 5.106], [4.242, 3.097, 9.318], [5.69, 8.513, 12.332], [3.375, 7.465, 6.064], [9.518, 6.581, 5.486], [7.432, 1.795, 11.669], [7.717, 8.217, 6.161], [4.232, 5.759, 9.423], [3.365, 7.484, 7.69], [2.111, 4.739, 6.21], [1.612, 8.049, 11.572], [8.258, 4.146, 8.672], [6.875, 0.624, 7.221], [3.033, 4.495, 7.506], [9.944, 7.774, 7.774], [6.952, 0.75, 12.775], [0.292, 3.091, 11.708], [5.924, 9.937, 6.673], [8.842, 2.826, 7.92], [9.604, 9.447, 9.831], [4.935, 7.755, 5.609], [0.576, 4.932, 6.708], [10.242, 9.147, 5.58], [1.139, 7.787, 9.999], [8.228, 10.264, 9.68], [5.778, 2.678, 9.321], [5.98, 1.523, 8.213], [9.229, 6.977, 10.301], [5.458, 9.224, 10.947], [9.033, 4.215, 10.08], [7.935, 7.309, 12.588], [1.67, 0.915, 8.437], [10.326, 1.927, 5.95], [8.086, 10.448, 8.066], [2.067, 4.102, 10.006], [2.567, 7.083, 12.337], [4.616, 5.361, 20.05], [1.139, 8.162, 20.135], [1.13, 3.863, 23.614], [9.721, 0.587, 19.175], [8.135, 5.308, 22.084], [6.318, 4.1, 18.567], [6.754, 6.244, 17.282], [9.949, 7.497, 19.548], [4.624, 4.652, 15.545], [1.063, 0.324, 19.961], [6.378, 1.472, 21.608], [10.031, 3.884, 19.468], [1.123, 1.419, 23.552], [1.325, 9.805, 14.432], [2.879, 2.715, 23.191], [9.796, 1.481, 17.41], [6.38, 2.722, 23.195], [2.619, 4.182, 17.548], [4.633, 9.113, 23.611], [2.856, 1.081, 19.314], [9.877, 6.715, 21.593], [3.02, 7.944, 19.635], [9.698, 7.721, 15.15], [2.934, 9.544, 18.455], [3.333, 3.063, 16.023], [6.351, 9.503, 19.263], [6.383, 9.442, 21.798], [8.136, 9.12, 23.609], [6.302, 2.446, 19.657], [2.883, 4.186, 21.799], [0.95, 5.309, 20.019], [6.453, 6.177, 19.326], [9.879, 9.441, 21.787], [4.193, 2.728, 19.57], [2.878, 1.465, 21.603], [1.355, 2.871, 19.564], [4.633, 0.056, 22.089], [9.883, 7.969, 23.177], [1.131, 0.053, 22.076], [9.872, 1.469, 21.597], [6.286, 1.084, 18.29], [9.678, 9.261, 18.413], [6.68, 9.449, 17.303], [8.131, 1.427, 23.56], [4.633, 5.304, 22.088], [8.381, 5.378, 19.946], [2.884, 7.967, 23.181], [6.393, 6.72, 21.602], [2.886, 6.713, 21.598], [2.885, 9.438, 21.79], [4.627, 3.865, 23.619], [4.753, -0.197, 15.696], [5.143, 7.872, 19.412], [1.132, 6.672, 23.546], [4.687, 0.1, 20.038], [2.86, 4.381, 19.468], [1.483, 5.869, 16.9], [8.142, 6.676, 23.559], [6.382, 4.192, 21.805], [7.514, 0.904, 15.593], [8.131, 0.06, 22.082], [1.132, 5.299, 22.08], [6.305, 4.348, 16.576], [4.626, 1.422, 23.565], [7.967, 0.007, 20.045], [4.638, 6.673, 23.557], [8.132, 3.87, 23.616], [9.882, 4.186, 21.795], [7.743, 7.837, 19.269], [6.388, 7.97, 23.187], [9.878, 2.716, 23.187], [1.134, 9.113, 23.602], [8.246, 7.923, 16.927], [5.335, 2.419, 16.332], [9.565, 2.923, 16.418], [2.417, 7.399, 15.906], [2.022, 4.79, 15.222], [-0.257, 2.568, 14.872], [2.785, 9.898, 16.298], [2.683, 6.419, 18.478], [8.49, 2.58, 19.544], [2.821, 1.455, 17.341], [-0.17, 4.164, 17.462], [9.39, -0.218, 13.615], [7.156, 8.858, 14.491], [7.706, -0.008, 14.168], [5.985, 0.671, 16.558], [3.484, 6.233, 14.387], [0.948, 1.459, 13.646], [8.022, 3.663, 16.041], [-0.104, 8.89, 14.186], [2.716, 1.862, 14.594], [0.052, 7.959, 12.402], [5.754, 6.605, 14.112]]}, "run_times": ["melt and quench of 2 cells with the learned potential PET-MAD, 64 runs (166 atoms): 2,104 to 4,694 s each on 4 vCPUs (AMD EPYC, Intel Xeon).", "r²SCAN relaxation in VASP, 128 runs (166 atoms): 551 to 18,823 s each on 16 vCPUs (AMD EPYC, Intel Xeon).", "HSE06 single point in VASP, 4 runs (166 atoms): 1,430 to 2,333 s each on 16 vCPUs (AMD EPYC, Intel Xeon)."]}